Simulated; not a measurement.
{"formula": "Ge3Si2O(PO4)6", "space_group": "P-31c", "property": "elastic stiffness", "method": {"name": "r²SCAN, from the stresses under strains of about 1% with the atoms relaxed, at 0 K", "program": "dft", "known_error": "In our tests of r²SCAN on semiconductors and insulators without moments, the bulk modulus was typically 6% from the measured one (167 crystals), and the shear modulus 4%, mostly too high (57)."}, "notes": ["The constants are the independent ones, in Voigt's notation, with x along a and y in the plane of a and b.", "The first three moduli are a polycrystal's, as Hill's means of Reuss's and Voigt's bounds, and they give the sound speeds and the Debye temperature. The hydrostatic bulk modulus is a single crystal's, in the limit of zero pressure. The minimum conductivity is Cahill's estimate of what vibrations alone would carry in the same solid fully disordered, at high temperature, and isn't the crystal's.", "An elastically stable crystal can still have unstable vibrations.", "The remaining notes are on the crystal's structure and ground state.", "The gap in r²SCAN is typically 20 to 30% too narrow, by our tests."], "values": {"bulk_modulus_GPa": 80.8, "shear_modulus_GPa": 59.9, "young_modulus_GPa": 144, "poisson_ratio": 0.2, "elastically_stable": true, "elastic_constants_GPa": {"C11": 152, "C12": 13.6, "C13": 56.0, "C33": 193, "C44": 55.3, "C15": -1.3}, "density_g_per_cm3": 3.14, "hydrostatic_bulk_modulus_GPa": 78.4, "bulk_modulus_bounds_GPa": [78.4, 83.1], "shear_modulus_bounds_GPa": [59.2, 60.7], "universal_anisotropy_index": 0.19, "bulk_over_shear_modulus": 1.35, "young_moduli_along_x_y_z_GPa": [136, 136, 156], "linear_compressibilities_along_x_y_z_per_TPa": [5.34, 5.34, 2.08], "longitudinal_sound_speed_km_per_s": 7.15, "transverse_sound_speed_km_per_s": 4.37, "mean_sound_speed_km_per_s": 4.83, "debye_temperature_K": 617, "minimum_lattice_thermal_conductivity_W_per_m_K": 1.6}, "structure": {"cell": {"a": 7.98, "c": 16.496}, "sites": [["Ge", "2c", "1/3", "2/3", 0.25], ["Ge", "4f", "1/3", "2/3", 0.5241], ["Si", "4e", 0, 0, 0.1531], ["P", "12i", 0.0475, 0.3855, 0.3922], ["O", "2a", 0, 0, 0.25], ["O", "12i", 0.0463, 0.207, 0.8828], ["O", "12i", 0.1155, 0.5405, 0.9105], ["O", "12i", 0.1373, 0.4717, 0.311], ["O", "12i", 0.1988, 0.4445, 0.4592]], "relaxed_in": "r²SCAN", "starting_structure": "a measured one from the Crystallography Open Database"}, "ground_state": {"method": "r²SCAN", "program": "dft", "energy_above_hull_meV_per_atom": 0, "magnetic_order": "none"}, "run_times": {"this_property": ["r²SCAN relaxation in a fixed cell for the elastic constants, 5 runs (72 atoms, 32 k-points): from 24 s (3 steps) to 73 s (6 steps) on 16 vCPUs (AMD EPYC), summing to 4.9 min."]}}